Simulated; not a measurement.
{"formula": "La3IrSe2", "space_group": "Fddd", "property": "plasma frequency and Fermi velocity", "method": {"name": "r²SCAN+rVV10", "program": "The DFT code and BoltzTraP2 26.3.1", "known_error": "In our tests on 28 metals, its plasma frequencies missed the measured ones by 13% in the median and were mostly too high, most of all in the magnets Fe and FeSn, at 1.7 and 2.6 times the measured."}, "notes": ["BoltzTraP2 interpolated the bands from 152 irreducible k-points. The sums over the Fermi surface are at 300 K, without spin–orbit coupling. The plasma frequency is Drude's, unscreened. All electrons are taken to have one mean free path λ, which isn't calculated. Correlations that make electrons heavier are left out."], "structure": {"origin_choice": 2, "cell": {"a": 8.614, "b": 12.412, "c": 25.272}, "sites": [["La", "16e", 0.347, 0.125, 0.125], ["La", "32h", 0.1104, 0.3707, 0.2137], ["Ir", "16g", 0.125, 0.125, 0.0409], ["Se", "16g", 0.125, 0.125, 0.378], ["Se", "16g", 0.125, 0.125, 0.5456]], "relaxed_in": "r²SCAN+rVV10", "starting_structure": "a calculated one from the Alexandria database"}, "values": {"plasma_frequency_eV": 1.71, "rms_fermi_velocity_1e5_m_per_s": 2.34, "resistivity_times_mean_free_path_1e-16_ohm_m2": 43.5, "lowest_plasma_frequency_eV": 0.9, "highest_plasma_frequency_eV": 2.15, "resistivity_times_mean_free_path_along_best_axis_1e-16_ohm_m2": 27.7, "resistivity_times_mean_free_path_along_worst_axis_1e-16_ohm_m2": 129}, "ground_state": {"method": "r²SCAN+rVV10", "program": "dft", "energy_above_hull_meV_per_atom": 6, "magnetic_order": "none"}, "notes_on_the_results": {"notes": ["The plasma frequency is 2.15 eV along a, 1.81 along b and 0.90 along c, with a root mean square of 1.71. On their own k-mesh, these sums have 0.57 states per eV and atom at the Fermi level.", "The resistivity times λ is 27.7 × 10⁻¹⁶ Ω m² along a, 40.0 along b and 129 along c, with a harmonic mean of 43.5."]}, "run_times": {"this_property": ["r²SCAN+rVV10 single point with band energies, 5 runs (24 atoms, 96 k-points): from 34 s (bands at 30 k-points) to 5.8 min (bands at 320 k-points) on 16 vCPUs (Intel Xeon), summing to 13 min.", "BoltzTraP2, band interpolation and Boltzmann transport, 3 runs (24 atoms, 10 bands): from 3 s (30 irreducible k-points) to 3 s (152 irreducible k-points) on 4 vCPUs (Intel Xeon), summing to 9 s.", "Together these used 3.4 vCPU-hours."]}}